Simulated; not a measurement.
{"material": "amorphous Al₇₈B₁₃Si₉ oxynitride with 10% N", "family": "silicate glasses and oxynitrides", "design": {"base": "Al", "second": "B", "second_percent": 13, "third": "Si", "third_percent": 9, "fourth": null, "fourth_percent": 0, "nitrogen": 10}, "nominal_atomic_percent": {"Al": 31.56, "B": 5.26, "N": 5.95, "O": 53.58, "Si": 3.64}, "method": "One cell of this glass, which learned potentials quenched from the melt and DFT then relaxed. One cell's values scatter about the glass's. Springs kept the hot anions from pairing. So fast a quench leaves more disorder than a real glass has, and the composition may really crystallise or unmix. VASP then calculated the cells in r²SCAN+rVV10 at one k-point, without spin. A cell counts as relaxed if no force is over 0.15 eV/Å. A learned potential proposes how the ions follow a strain or a field, and directions in which it slides are pinned. That can leave one cell's modulus a fifth too high. The moduli are Voigt's averages, an upper bound. Neighbours are counted within 1.32 times the cation's usual distance to its three nearest anions, and their means are over the cations. The mean bond length averages each kind of bond's median. The formation energy is from the elements' crystals and molecules, whose runs had their own cutoff and k-meshes, with no correction. The electrons' responses are plain r²SCAN's. The spectrum is of independent electrons on a finer mesh, with the empty bands raised by HSE06's shift. Tauc's line is fitted where α is 30,000 to 200,000 per cm, and no gap is given where it ends well below the cells' lowest transitions. The index is at 633 nm, from ε∞ in a finite field, with that spectrum's dispersion.", "check_against_measurements": {"summary": "Against measurements on dense films and bulk glasses of oxides and oxynitrides, this method's mean error, and its root-mean-square error in a change, were: density 1% low and 5% (45 cases); Young's modulus 18% low and 21% (29 cases); index 1% high and 3% (34 cases); dielectric constant κ 3% low and 37% (76 cases); Tauc gap 13% low and 23% (31 cases, and 1 with no value). Over amorphous materials of all sorts, they were 1% high and 2% for 50 bond lengths, and 1% high and 13% for 53 coordination numbers. No formation energy or thermal conductivity was compared.", "properties": {"density": {"bar": "met", "least_change_taken_as_resolved": "12%"}, "Young's modulus": {"bar": "missed, with an error in a change of 21% (23% among films), against a bar of 11% and 64% for predicting no change", "least_change_taken_as_resolved": "26%"}, "refractive index": {"bar": "missed, with an error in a change of 4.1% among films, against a bar of 3.5% and 19% for predicting no change", "least_change_taken_as_resolved": "7%"}, "dielectric constant κ": {"bar": "missed, with an error in a change of 37% (45% among films), against a bar of 15% and 90% for predicting no change", "least_change_taken_as_resolved": "57%"}, "Tauc gap": {"bar": "missed, with an error in a change of 23%, against a bar of 9% and 39% for predicting no change", "least_change_taken_as_resolved": "26%"}, "mean bond length": {"bar": "missed, with an error in a change of 2.7% among films, against a bar of 2% and 22% for predicting no change", "least_change_taken_as_resolved": "4%"}, "mean coordination number": {"bar": "missed, with an error in a change of 13% (15% among films), against a bar of 10% and 69% for predicting no change", "least_change_taken_as_resolved": "17%"}}}, "atoms_in_the_cell": {"Al": 31, "B": 5, "N": 6, "O": 53, "Si": 4}, "density_g_per_cm3": 3.085, "youngs_modulus_gpa": 162.374, "mean_coordination": 4.425, "mean_bond_length_angstrom": 1.782, "formation_energy_ev_per_atom": -2.896, "static_dielectric_constant": 8.277, "refractive_index": 1.708, "tauc_gap_ev": 5.676, "bulk_modulus_gpa": 114.879, "shear_modulus_gpa": 64.208, "electronic_dielectric_constant": 2.87, "hse06_gap_between_levels_at_gamma_ev": 5.12, "failures": [], "structure_from_the_learned_potential": {"cubic_cell_side_angstrom": 10.148, "positions_angstrom": {"Al": [[0.418, 1.905, 3.936], [7.766, 6.001, 5.852], [5.19, 5.244, 9.733], [3.452, 2.89, 0.854], [8.473, 3.322, 2.266], [6.834, 8.422, 3.77], [0.375, 2.086, 0.581], [6.145, 4.04, 4.016], [2.456, 0.661, 9.353], [3.437, 2.944, 4.928], [4.037, 5.228, 2.511], [4.762, 0.96, 3.099], [9.309, 6.248, 3.685], [1.349, 4.063, 2.771], [5.606, 0.126, 9.095], [9.732, 7.872, 1.206], [7.09, 5.941, 1.554], [9.674, 9.274, 3.792], [1.772, 7.154, 3.394], [7.336, 1.295, 4.012], [4.928, 4.951, 6.549], [9.481, 3.347, 5.9], [6.985, 9.702, 6.235], [0.787, 7.952, 8.586], [8.005, 0.336, 1.222], [4.492, 8.178, 2.005], [4.775, 2.866, 8.289], [8.86, 9.844, 8.982], [5.57, 7.69, 6.867], [1.314, 3.448, 8.532], [2.762, 9.813, 4.603]], "B": [[2.329, 5.966, 9.346], [3.525, 8.082, 9.622], [7.491, 6.189, 8.638], [8.872, 4.373, 9.709], [3.05, 6.846, 5.648]], "N": [[0.139, 2.843, 2.217], [1.043, 0.192, 3.557], [9.419, 5.216, 5.355], [7.161, 6.816, 7.387], [4.168, 6.609, 6.468], [3.478, 9.527, 2.777]], "O": [[9.269, 0.95, 0.037], [8.779, 6.573, 1.885], [3.709, 1.241, 4.553], [7.103, 9.887, 9.991], [4.089, 1.107, 8.946], [3.392, 6.82, 2.538], [4.053, 3.319, 6.576], [2.091, 5.811, 5.407], [6.115, 7.527, 2.379], [6.7, 6.319, 9.817], [8.224, 9.775, 4.689], [1.76, 3.147, 4.275], [1.248, 8.224, 1.893], [5.38, 5.241, 1.417], [0.617, 6.9, 7.209], [2.772, 7.932, 4.814], [0.815, 5.672, 2.99], [8.085, 0.306, 7.506], [5.921, 2.372, 3.744], [6.0, 8.537, 5.345], [7.812, 1.686, 2.238], [4.464, 3.613, 9.854], [2.01, 2.524, 10.061], [2.807, 4.204, 1.83], [8.868, 9.208, 2.147], [0.21, 1.575, 5.841], [9.972, 3.527, 9.554], [7.816, 7.031, 4.378], [4.342, 4.372, 4.038], [5.727, 9.279, 7.648], [1.52, 1.609, 8.048], [2.421, 4.794, 8.742], [5.573, 4.586, 8.111], [1.58, 0.387, 0.771], [6.432, 4.814, 5.553], [0.164, 7.706, 4.136], [4.266, 1.679, 1.643], [0.221, 9.619, 7.846], [7.454, 4.654, 2.992], [4.486, 8.704, 0.218], [8.799, 2.563, 4.334], [1.246, 6.632, 9.756], [6.697, 1.29, 5.837], [3.625, 6.652, 9.537], [8.608, 5.346, 8.77], [0.752, 4.049, 6.931], [8.11, 4.21, 0.682], [8.325, 3.041, 7.158], [6.244, 10.069, 3.185], [2.51, 8.819, 9.029], [9.495, 8.324, 9.68], [2.199, 9.984, 6.24], [6.266, 1.861, 8.384]], "Si": [[1.901, 9.751, 2.154], [7.391, 1.794, 7.234], [0.689, 5.608, 6.285], [0.98, 0.588, 6.882]]}}, "structure_relaxed_by_dft": {"cubic_cell_side_angstrom": 10.136, "positions_angstrom": {"Al": [[0.414, 1.901, 3.928], [7.762, 6.0, 5.847], [5.184, 5.246, 9.719], [3.45, 2.885, 0.847], [8.465, 3.312, 2.266], [6.817, 8.405, 3.763], [0.374, 2.076, 0.574], [6.151, 4.031, 4.017], [2.448, 0.66, 9.342], [3.438, 2.94, 4.918], [4.042, 5.218, 2.513], [4.759, 0.951, 3.084], [9.288, 6.235, 3.67], [1.347, 4.053, 2.765], [5.581, 0.118, 9.099], [9.737, 7.845, 1.194], [7.09, 5.919, 1.537], [9.659, 9.252, 3.791], [1.767, 7.126, 3.413], [7.329, 1.294, 4.007], [4.92, 4.941, 6.535], [9.471, 3.342, 5.895], [6.974, 9.695, 6.223], [0.778, 7.945, 8.572], [7.993, 0.319, 1.227], [4.487, 8.167, 2.003], [4.771, 2.863, 8.28], [8.834, 9.826, 8.972], [5.565, 7.691, 6.861], [1.309, 3.437, 8.518], [2.768, 9.809, 4.601]], "B": [[2.313, 5.962, 9.356], [3.52, 8.082, 9.607], [7.488, 6.201, 8.62], [8.857, 4.366, 9.689], [3.055, 6.855, 5.642]], "N": [[0.144, 2.829, 2.212], [1.041, 0.19, 3.558], [9.407, 5.211, 5.348], [7.166, 6.833, 7.377], [4.162, 6.6, 6.464], [3.476, 9.516, 2.772]], "O": [[9.262, 0.936, 0.04], [8.768, 6.563, 1.878], [3.716, 1.243, 4.542], [7.089, 9.873, 9.981], [4.077, 1.111, 8.926], [3.388, 6.807, 2.543], [4.046, 3.31, 6.569], [2.081, 5.824, 5.363], [6.106, 7.509, 2.372], [6.692, 6.317, 9.806], [8.212, 9.772, 4.682], [1.76, 3.141, 4.272], [1.251, 8.204, 1.901], [5.383, 5.218, 1.417], [0.641, 6.887, 7.201], [2.777, 7.943, 4.809], [0.801, 5.657, 2.981], [8.072, 0.307, 7.497], [5.913, 2.368, 3.733], [5.986, 8.533, 5.335], [7.808, 1.677, 2.235], [4.451, 3.619, 9.836], [2.007, 2.522, 10.048], [2.816, 4.184, 1.845], [8.871, 9.186, 2.142], [0.201, 1.573, 5.83], [9.95, 3.508, 9.534], [7.805, 7.027, 4.372], [4.346, 4.371, 4.05], [5.712, 9.28, 7.637], [1.488, 1.6, 8.048], [2.394, 4.794, 8.743], [5.573, 4.589, 8.097], [1.579, 0.381, 0.772], [6.431, 4.811, 5.55], [0.16, 7.687, 4.142], [4.27, 1.669, 1.625], [0.212, 9.595, 7.824], [7.462, 4.65, 2.996], [4.483, 8.714, 0.21], [8.784, 2.566, 4.327], [1.235, 6.642, 9.771], [6.684, 1.297, 5.829], [3.619, 6.65, 9.535], [8.608, 5.351, 8.758], [0.762, 4.04, 6.914], [8.092, 4.208, 0.682], [8.314, 3.043, 7.152], [6.237, 10.051, 3.175], [2.499, 8.813, 9.012], [9.475, 8.309, 9.663], [2.212, 9.991, 6.239], [6.257, 1.859, 8.386]], "Si": [[1.9, 9.732, 2.161], [7.376, 1.799, 7.231], [0.692, 5.6, 6.265], [0.97, 0.584, 6.869]]}}, "run_times": ["melt and quench on the learned potential PET-MAD-S 1.6 (with VASP's single points, to correct its pressure), 6 runs (99 to 101 atoms): 4,164 to 7,810 s each on 4 vCPUs (AMD EPYC).", "r²SCAN+rVV10 relaxation in VASP, 6 runs (99 to 101 atoms): 129 to 277 s each on 16 vCPUs (AMD EPYC, Intel Xeon).", "r²SCAN response to a field in VASP, 4 runs (99 to 101 atoms): 257 to 974 s each on 16 vCPUs (Intel Xeon).", "r²SCAN+rVV10 force constants in VASP, 4 runs (99 to 101 atoms): 289 to 742 s each on 16 vCPUs (AMD EPYC, Intel Xeon).", "r²SCAN+rVV10 elastic constants in VASP, 6 runs (99 to 101 atoms): 430 to 745 s each on 16 vCPUs (AMD EPYC, Intel Xeon).", "HSE06 levels in VASP, 4 runs (99 to 101 atoms): 62 to 134 s each on 16 vCPUs (AMD EPYC, Intel Xeon).", "r²SCAN optical spectrum in VASP, 4 runs (99 to 101 atoms): 140 to 426 s each on 16 vCPUs (AMD EPYC, Intel Xeon)."]}